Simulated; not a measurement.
{"formula": "Mg3CrN3", "space_group": "P6_3/mmc", "property": "a calculation that gave no result", "of": {"calculation": "magnetocrystalline anisotropy", "settings": {"functional": "r2SCAN", "self-consistent": false}}, "method": {"name": "magnetocrystalline anisotropy, for the crystal as relaxed in r²SCAN", "program": "dft"}, "notes": ["The remaining notes are on the crystal's structure and ground state.", "r²SCAN can choose the wrong magnetic order, or give one to a crystal that really has none."], "caution": "The crystal's structure or ground state is in some doubt; see the notes after the results.", "structure": {"cell": {"a": 6.851, "c": 4.348}, "sites": [["Mg", "6h", 0.8283, 0.6566, 0.25], ["Cr", "2c", "1/3", "2/3", 0.25], ["N", "6h", 0.184, 0.368, 0.25]], "relaxed_in": "r²SCAN", "starting_structure": "a calculated one from the Alexandria database"}, "ground_state": {"method": "r²SCAN", "program": "dft", "energy_above_hull_meV_per_atom": 129, "magnetic_order": "antiferromagnetic"}, "notes_on_the_results": {"notes": ["The anisotropy is not settled, since the spins' response to spin–orbit coupling could not be solved in second variation. Self-consistent runs, which don't need that response, weren't made.", "The remaining notes are on the crystal's structure and ground state.", "Another structure of this formula, one built by analogy with a form of Ca₃CrN₃, in space group Cmcm, lies 41 meV per atom below the crystal.", "In its magnetic order, a distortion strains the crystal by up to 1.1% and shifts atoms by up to 0.05 Å, which is averaged out in the structure that is given.", "Without a U, the gap in r²SCAN of a compound with moments on an open d shell can be several times too narrow."]}, "run_times": {"this_calculation": ["r²SCAN single point with force-theorem magnetic anisotropy, stopped by an error (28 atoms, 48 k-points, spin-polarised): 56 s on 16 vCPUs (Intel Xeon).", "r²SCAN single point (28 atoms, 48 k-points, spin-polarised): 14 s on 16 vCPUs (AMD EPYC).", "pymatgen, Ewald sums of magnetic dipoles: 1 s on 4 vCPUs (AMD EPYC).", "Together these used 19 vCPU-minutes."]}}